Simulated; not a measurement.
{"formula": "Cu2AuGe", "space_group": "Pnma", "property": "relaxed structure and formation energy", "method": {"name": "r²SCAN", "program": "dft", "known_error": "On alloys and other crystals with few anions or none in our tests, it missed measured formation enthalpies by 0.05 eV per atom and volumes by 1.5% on average. Its competing phases and elements may have used any of our builds. Put on one zero, their energies agreed within 0.13 meV per atom in nine of ten, but about one magnetic run in fifty ended in another state."}, "notes": ["A learned potential took the relaxation's first steps, and DFT finished it. No distortion of lower symmetry was looked for, except any that an order of spins or orbitals brings, so the crystal may be unstable against one.", "The values with spin–orbit coupling rest on a further run, with no atom moved. All the others leave it out.", "The hull is built from a list of measured and predicted phases of these elements, in the same method. Most of those were relaxed by a learned potential and then loosely by DFT, which in a few left the potential's cell as it was.", "In our tests the cohesive energies of 22 transition metals missed by 0.4 eV per atom on average, and a compound carries its elements' errors in proportion.", "The states at the Fermi level are averaged over about 0.1 eV.", "A label such as Cu1 counts that element's sites, in the structure's order.", "The formation energy is relative to fcc Cu, fcc Au and diamond Ge.", "Our list of phases has no other structure of this formula, so none was compared."], "structure": {"cell": {"a": 5.109, "b": 4.308, "c": 10.582}, "sites": [["Cu", "4c", 0.0371, 0.25, 0.0708], ["Cu", "4c", 0.1332, 0.25, 0.8192], ["Au", "4c", 0.0368, 0.25, 0.3267], ["Ge", "4c", 0.183, 0.25, 0.5783]], "relaxed_in": "r²SCAN", "before_relaxation": {"source": "a calculated one from the Alexandria database", "space_group": "Pnma", "cell": {"a": 5.142, "b": 4.402, "c": 10.653}, "sites": [["Cu", "4c", 0.0432, 0.25, 0.0684], ["Cu", "4c", 0.1264, 0.25, 0.8215], ["Au", "4c", 0.0402, 0.25, 0.3219], ["Ge", "4c", 0.1682, 0.25, 0.5759]]}}, "values": {"formation_energy_eV_per_atom": 0.069, "energy_above_hull_meV_per_atom": 104, "cohesive_energy_eV_per_atom": 3.7, "band_gap_eV": 0.0, "states_at_fermi_level_per_eV_per_atom": 0.26, "unenhanced_sommerfeld_coefficient_mJ_per_K2_per_mol_of_atoms": 0.62, "density_g_per_cm3": 11.31, "volume_Å3_per_atom": 14.56, "magnetic_order": "none", "formation_energy_with_spin_orbit_eV_per_atom": 0.061, "band_gap_with_spin_orbit_eV": 0.0, "states_at_fermi_level_with_spin_orbit_per_eV_per_atom": 0.27, "dimensions_of_bonding": 3, "is_polar": false, "nearest_neighbours_Å": {"Cu–Ge": 2.4, "Au–Ge": 2.63}, "neighbours": {"Cu1": "3 Ge (1 at 2.40 and 2 at 2.59 Å), 5 Cu (2 at 2.60, 2 at 2.65 and 1 at 2.71 Å) and 3 Au (1 at 2.71, 1 at 2.77 and 1 at 2.78 Å)", "Cu2": "3 Ge (1 at 2.54, 1 at 2.56 and 1 at 3.01 Å), 5 Cu (2 at 2.60, 1 at 2.71 and 2 at 2.94 Å) and 4 Au (2 at 2.74 and 2 at 2.79 Å) [anticuboctahedron]", "Au": "3 Ge (2 at 2.63 and 1 at 2.77 Å), 7 Cu at 2.71 to 2.79 Å and 2 Au at 3.03 Å [distorted anticuboctahedron]", "Ge": "6 Cu (5 at 2.40 to 2.59 and 1 at 3.01 Å) and 3 Au (2 at 2.63 and 1 at 2.77 Å)"}, "shortest_distances_of_other_pairs_Å": {"Ge–Ge": 3.3}, "lowest_mixture_of_other_formulas": [{"formula": "Cu3Au", "space_group": "Pm-3m", "share_of_atoms": 0.5, "formation_energy_eV_per_atom": -0.041, "structure_is_from": "the Materials Project"}, {"formula": "CuAu", "space_group": "P4/mmm", "share_of_atoms": 0.25, "formation_energy_eV_per_atom": -0.055, "structure_is_from": "the Materials Project"}, {"formula": "Ge", "share_of_atoms": 0.25}], "energy_above_that_mixture_meV_per_atom": 104}, "notes_on_the_results": {"notes": ["No lower state came from starting with parallel spins."]}, "run_times": {"relaxation_and_ground_state": ["The learned potential PET-MAD, first guess at the structure, which DFT may not use (16 atoms): 16 s on 4 vCPUs (AMD EPYC).", "r²SCAN single point, 2 runs (16 atoms): 28 s (144 k-points, light settings) and 32 s (48 k-points, spin-polarised) on 4 vCPUs (Intel Xeon).", "r²SCAN single point, 3 runs (16 atoms): from 18 s (144 k-points, spin-polarised, light settings) to 21 s (360 k-points) on 16 vCPUs (Intel Xeon), summing to 59 s.", "r²SCAN relaxation (16 atoms, 168 k-points, 5 steps): 23 s on 16 vCPUs (Intel Xeon).", "r²SCAN single point with band energies (16 atoms, 210 k-points, bands at 195 k-points): 25 s on 16 vCPUs (Intel Xeon).", "r²SCAN single point with density of states (16 atoms, 108 k-points, 864-point k-mesh for the density of states): 27 s on 16 vCPUs (Intel Xeon).", "r²SCAN+SOC single point with density of states (16 atoms, 108 k-points, 864-point k-mesh for the density of states): 2.1 min on 16 vCPUs (Intel Xeon).", "Together these used 75 vCPU-minutes."]}}